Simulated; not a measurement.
{"formula": "MgAu2Al3", "space_group": "Pmc2_1", "property": "electric field gradients and quadrupole couplings", "method": {"name": "r²SCAN", "program": "dft", "known_error": "These runs use's own PAW data, which differ from the ground state's."}, "notes": ["The gradients are for atoms at rest. Vzz is the tensor's principal value of largest size. A coupling is the size of eQVzz/h, for the isotope's tabulated quadrupole moment Q (Stone, IAEA, INDC(NDS)-0833, 2021). A site's number counts its element's sites in the structure's order.", "Spin–orbit coupling is left out, which can move the gradients at and beside Au. In our tests it moved some heavy elements' by next to nothing, and Bi's in Bi₂Se₃ by over half."], "caution": "Some of these results are doubtful; see the notes after them.", "values": {"sites": {"Mg": {"Vzz_1e21_V_per_m2": 0.84, "asymmetry": 0.22, "isotope": "25Mg", "quadrupole_coupling_size_MHz": 4.04, "highest_NQR_line_MHz": 1.2}, "Au1": {"Vzz_1e21_V_per_m2": 19.9, "asymmetry": 0.92, "Vzz_axis": "at 84° to its shortest bond (to Al)", "isotope": "197Au", "quadrupole_coupling_size_MHz": 264, "highest_NQR_line_MHz": 149}, "Au2": {"Vzz_1e21_V_per_m2": -20.6, "asymmetry": 0.96, "Vzz_axis": "towards a neighbouring Al", "isotope": "197Au", "quadrupole_coupling_size_MHz": 273, "highest_NQR_line_MHz": 156}, "Al1": {"Vzz_1e21_V_per_m2": -1.48, "asymmetry": 0.3, "isotope": "27Al", "quadrupole_coupling_size_MHz": 5.26, "highest_NQR_line_MHz": 1.55}, "Al2": {"Vzz_1e21_V_per_m2": -0.95, "asymmetry": 0.7, "isotope": "27Al", "quadrupole_coupling_size_MHz": 3.35, "highest_NQR_line_MHz": 0.932}, "Al3": {"Vzz_1e21_V_per_m2": 0.44, "asymmetry": 0.84, "isotope": "27Al", "quadrupole_coupling_size_MHz": 1.55, "highest_NQR_line_MHz": 0.422}}}, "structure": {"cell": {"a": 3.997, "b": 8.041, "c": 6.483}, "sites": [["Mg", "2a", 0, 0.085, 0], ["Au", "2a", 0, 0.403, 0.2247], ["Au", "2b", 0.5, 0.1079, 0.6977], ["Al", "2a", 0, 0.2974, 0.6043], ["Al", "2b", 0.5, 0.2043, 0.3066], ["Al", "2b", 0.5, 0.4051, 0.9125]], "relaxed_in": "r²SCAN", "starting_structure": "a calculated one from the Alexandria database"}, "ground_state": {"method": "r²SCAN", "program": "dft", "energy_above_hull_meV_per_atom": 96, "magnetic_order": "none"}, "notes_on_the_results": {"notes": ["By Löwdin's projections in the DFT code, Au1's d orbitals hold 9.53 electrons, and dxy + dx²−y² − (dxz + dyz)/2 − dz² is −0.04, with z along the axis of Vzz; Au2's d orbitals hold 9.63 electrons, and dxy + dx²−y² − (dxz + dyz)/2 − dz² is +0.04, with z along the axis of Vzz. These counts move charge from anions to cations, so they compare only between sites with like neighbours, and to about 0.03 electron. A positive imbalance makes Vzz more positive, but uneven p orbitals, which aren't counted, often outweigh it.", "The gradient at Au1 and Au2 is less sure than the known error says. Those of linear gold(I) were 11 to 38% too small, and those of square-planar gold(III) up to 1.9 mm/s off, most of all where the measured one is near zero.", "At Mg, Al1, Al2 and Al3, a coarser mesh of k-points may change the gradient by up to a quarter, or by 0.04 × 10²¹ V/m² where it is small.", "Where the asymmetry is near 1, Vzz's sign and axis say little."]}, "run_times": {"this_property": ["r²SCAN single point with electric field gradients (12 atoms, 924 k-points): 72 s on 4 vCPUs (Intel Xeon).", "r²SCAN single point with electric field gradients on a coarser k-mesh as a check (12 atoms, 432 k-points): 85 s on 4 vCPUs (Intel Xeon).", "r²SCAN single point (12 atoms, 420 k-points): 53 s on 4 vCPUs (Intel Xeon).", "Together these used 14 vCPU-minutes."]}}